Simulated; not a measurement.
{"formula": "CaZn2As2", "space_group": "P-3m1", "property": "point defect", "of": {"defect": "Co on Zn's site"}, "method": {"name": "HSE06 supercell at one k-point, with the atoms held where r²SCAN left them after a search in PBEsol, and corrected for its size", "program": "VASP 6.6.1, with our DFT code for the band gap and the permittivities, and pydefect 0.10.1 for the correction", "known_error": "Twelve levels of V to Ni in five semiconductors, none an oxide or halide, lay 0.2 eV too near the valence band on average and up to 0.75."}, "notes": ["Charges from +3 to −3 were calculated, in a supercell of 50 atoms whose images lie 10.0 Å apart. There, at one mean-value k-point, away from Γ, VASP relaxed 37 defect structures with PBEsol, and then, with r²SCAN, the best at each charge that the defect held. A relaxation stops, often at its first step in the second functional, once it is predicted to gain under 4 meV more in the first or 8 meV in the second, and that gain is counted. One that runs out of steps may have up to 50 meV left. The size correction (after Kumagai and Oba) uses a static permittivity of 18 to 21 by axis.", "Where Co has a partly filled d or f shell, its levels are less sure, since its structures and spins come from semilocal functionals, and a hybrid too can misplace such a shell.", "Only the nearest neighbours are listed, so longer bonds may be left out."], "values": {"host_band_gap_eV": 1.28, "stable_charges": [0, -1], "transition_levels": [{"charges": "0/-1", "above_valence_band_eV": 0.64, "below_conduction_band_eV": 0.64}]}, "structure": {"cell": {"a": 4.146, "c": 6.99}, "sites": [["Ca", "1a", 0, 0, 0], ["Zn", "2d", "1/3", "2/3", 0.3691], ["As", "2d", "1/3", "2/3", 0.7404]], "relaxed_in": "r²SCAN", "starting_structure": "a measured one from the Crystallography Open Database"}, "ground_state": {"method": "r²SCAN", "program": "our DFT code", "energy_above_hull_meV_per_atom": 0, "magnetic_order": "none"}, "notes_on_the_results": {"notes": ["VASP then ran HSE06 on three of the defect's structures and on the perfect cell, with the atoms held. Those are the states that were stable in r²SCAN or might become so, with any other spin that lay lowest in PBEsol but that neither of the two could hold, and the hybrid hasn't tested any other charge. The valence-band top is the perfect cell's highest level, moved by r²SCAN's step from its k-point to the true top, and the gap of 1.3 eV is HSE06's by our DFT code.", "As the Fermi level rises through the gap, the defect's charge goes from 0 to −1. (0/−1) lies 0.64 eV above the valence-band top and 0.64 eV below the conduction-band bottom. No positive state was found to be stable in the gap.", "Counting from the valence-band top, the study from r²SCAN's energies, in the same gap, has (0/−1) at 0.51 eV.", "At a charge of 0, with three unpaired electrons and 91% of the atoms' spin on one Co, it has 4 As at 2.48 to 2.51 Å and 3 Zn at 2.92 to 2.99 Å, where Zn had 4 As at 2.51 to 2.60 Å and 3 Zn at 3.01 Å. At a charge of −1, with two unpaired electrons and 98% of the atoms' spin on one Co, it has 4 As at 2.49 to 2.55 Å and 3 Zn at 2.80 to 2.90 Å, where Zn had 4 As at 2.51 to 2.60 Å and 3 Zn at 3.01 Å.", "The remaining notes are on the crystal's structure and ground state.", "At its size, the gap in r²SCAN is typically 20 to 40% too narrow, by our tests, and can be under half the real one."]}, "run_times": {"this_property": ["Our DFT code, r²SCAN single point (5 atoms, 144 k-points): 6 s on 4 vCPUs (AMD EPYC).", "Our DFT code, HSE06 single point with band energies (5 atoms, 196 k-points, bands at 1 k-point): 22 s on 16 vCPUs (AMD EPYC).", "Our DFT code, r²SCAN single point with band energies (5 atoms, 240 k-points, bands at 4 k-points): 5 s on 4 vCPUs (AMD EPYC).", "Our DFT code, r²SCAN DFPT Γ-point phonons, permittivity and Born charges with their ground state (5 atoms, 243 k-points, 1,125-point k-mesh for the density and further k-points of its own for the field's response): 39 s on 16 vCPUs (AMD EPYC).", "pydefect, finite-size charge corrections, 44 runs: 2 to 3 s each on 4 vCPUs (AMD EPYC), summing to 97 s.", "Its runs, timed or not, include those on the perfect crystal, and the semilocal search for the defect's structures."]}}